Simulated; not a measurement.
{"formula": "Rb2Te", "space_group": "Pnma", "property": "refractive index and optical absorption", "method": {"name": "r²SCAN+rVV10 by independent particles, moved to HSE06's gap, without excitons, local fields, phonons or spin–orbit coupling", "program": "dft", "known_error": "In our tests on 54 crystals with direct gaps over 1.2 eV, it missed the refractive index measured below the gap by 3% on average, while Abbe numbers were about a quarter too high, and absorption near the edge was often only half the measured."}, "notes": ["If p, d or f levels of Te form a band edge, spin–orbit coupling mixes them, which can shrink the spread between polarisations.", "The onsets share the error of HSE06's gap. In our tests on 150 semiconductors to which it gave 1 to 4 eV, HSE06 missed the measured gap by 0.3 eV on average, and was up to about 1 eV too narrow in ionic ones.", "The remaining notes are on the crystal's structure and ground state.", "The gap in r²SCAN+rVV10 is typically 20 to 30% too narrow, by our tests.", "With spin–orbit coupling a gap in r²SCAN+rVV10 is usually too narrow, so it needn't be nearer the real one than the gap without."], "caution": "Some of these results are doubtful; see the notes after them.", "values": {"refractive_index_at_long_wavelengths": 1.98, "electronic_permittivity": 3.93, "refractive_index_at_589_nm": 2.13, "refractive_index_at_589_nm_by_polarisation": {"along a": 2.12, "along b": 2.11, "along c": 2.14}, "birefringence_at_long_wavelengths": 0.02, "birefringence_at_589_nm": 0.027, "abbe_number": null, "onset_of_direct_absorption_at_1_per_μm_eV": 2.71, "onset_above_band_gap_eV": 0.11, "onset_of_direct_absorption_at_10_per_μm_eV": 3.62, "direct_absorption_at_589_nm_per_μm": 0, "efficiency_of_an_ideal_solar_cell_0.5_μm_thick_by_direct_absorption_percent": 8.7}, "structure": {"cell": {"a": 8.861, "b": 5.542, "c": 10.986}, "sites": [["Rb", "4c", 0.0311, 0.25, 0.1794], ["Rb", "4c", 0.1536, 0.25, 0.5713], ["Te", "4c", 0.2467, 0.25, 0.8849]], "relaxed_in": "r²SCAN+rVV10", "starting_structure": "a calculated one from the Open Quantum Materials Database"}, "ground_state": {"method": "r²SCAN+rVV10", "program": "dft", "energy_above_hull_meV_per_atom": 0, "magnetic_order": "none"}, "notes_on_the_results": {"notes": ["Every transition is moved up by 0.34 eV, which makes the least direct gap 2.60 eV, as in HSE06. That is also its band gap.", "The transition across r²SCAN+rVV10's least direct gap, at Γ, is allowed: its Kane energy 2|p|²/m is 1.76 eV, as a mean over polarisations (5.3 along a, 0.00 along b and 0.00 along c). That is summed over the 2 transitions within about 0.03 eV of the lowest.", "Some polarisation reaches 1 per μm at 2.61 eV, and at 2.83 eV all of them do, a spread of 0.22 eV. By axis, it is first reached at 2.61 eV along a, 2.78 eV along b and 2.83 eV along c.", "Up to 10 eV, the mean ε₂, smoothed by 0.1 eV, has peaks of 7.3 at 4.4 eV and 6.9 at 4.9 eV.", "The mean index rises by 0.1562 from 656 to 486 nm, for an Abbe number of 7.2, which doesn't count, since the crystal absorbs at or near those wavelengths.", "Sunlight (AM1.5G) offers 5.1 mA/cm² above the band gap of 2.60 eV, of which a film 500 nm thick on a mirror, with no reflection at its front, absorbs 4.1. With only the radiative loss of a perfect absorber with that gap, a film's efficiency would be 8.7%.", "Spin–orbit coupling, which is left out, narrows the least direct gap by 0.18 eV, and may move the onsets by as much."]}, "run_times": {"this_property": ["HSE06 single point with band energies (12 atoms, 24 k-points, bands at 4 k-points): 20 s on 32 vCPUs (AMD EPYC).", "r²SCAN+rVV10 single point with independent-particle optics (12 atoms, 36 k-points, 18-point k-mesh for the optics, 157 bands, k·p interpolation between the k-points): 65 s on 4 vCPUs (AMD EPYC).", "r²SCAN+rVV10 single point with independent-particle optics (12 atoms, 36 k-points, 1 k-point for the optics, 28 empty bands): 38 s on 4 vCPUs (AMD EPYC).", "Together these used 18 vCPU-minutes."]}}